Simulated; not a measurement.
{"material": "amorphous Y₀.₈Ti₀.₂O₁.₆ on 4H-SiC", "family": "amorphous insulators on GaN and silicon carbide", "design": {"channel": "4H-SiC", "host": "Y", "guest": "Ti", "share": 0.2, "nitrogen": 0}, "what": "one periodic stack of amorphous Y₀.₈Ti₀.₂O₁.₆ and 4H-SiC(0001), with two interfaces", "formula": "Ti7Y28C120H24O68Si120", "method": "Quenched from the melt with the learned potential PET-MAD, and partly relaxed in r²SCAN with the channel's inner planes held. The barriers use this stack's line-up, HSE06 edges for the channel, and dielectric-dependent PBE0 edges for the vibrating glass. The channel is two mirrored halves, whose backs are capped with hydrogen and face each other across a gap.", "check_against_measurements": {"summary": "Barriers for holes were compared with 18 photoemission values from three groups, mostly of simple oxides on GaN. A change of insulator within one group's values was 0.63 eV off, against 1.03 eV for predicting no change, but among the metal oxides alone it was hardly better than predicting no change. Barriers for electrons failed the same check (1.6 eV off, no better than no change), and oxynitrides, the interface's own dipole and the other properties are unchecked.", "properties": {"barrier for holes": {"bar": "missed, with an error in a change of 0.63 eV, where 0.5 was allowed and predicting no change gives 1.03", "least_change_taken_as_resolved": "0.65 eV"}}, "failed": {"barrier for electrons": "an error in a change of 1.63 eV, against a bar of 0.50 and 1.60 for predicting no change"}}, "known_limit": "Against 12 measured cases on GaN and SiC, ten of this method's conduction edges were within about 0.8 eV, as often high as low. MgO's was about 3 eV too low, and that of an oxide of Al and Ti 1.5 eV too high. So a change in the barrier for electrons between insulators was no better than predicting none.", "caveats": ["By our own rule, a cell is partly crystallised if its cations' strongest Bragg peak is over half a perfect crystal's. Glassy ones have 0.15 to 0.4 of it, and some lie between.", "The hybrid's gaps of these glasses can miss those of real films by about 2 eV either way. Silica's is 9.9 eV against a measured 8.9 (Afanas'ev and Stesmans, 2000), and MgO's barriers on GaN are 2.3 eV for holes and 0.1 for electrons, against a measured 1.2 and 2.8 (Supardan and colleagues, 2019)."], "quench_ps": 13.8, "partly_crystallised": false, "strongest_bragg_peak_of_the_cations": 0.296, "barriers_ev": {"electrons": 0.35, "holes": 2.02}, "r2scan_gap_at_one_k_point_ev": 1.691, "largest_force_left_ev_angstrom": 0.339, "structure_from_learned_potential": {"lattice_angstrom": [[9.228, 5.328, 0.0], [-9.228, 5.328, 0.0], [0.0, 0.0, 45.021]], "sites_fractional": [["Si", 0.0026, 0.5042, 0.6094], ["Si", 0.1655, 0.8376, 0.6082], ["Si", 0.0017, 0.0076, 0.608], ["Si", 0.1759, 0.3373, 0.61], ["Si", 0.3336, 0.6716, 0.6098], ["Si", 0.3336, 0.1672, 0.6075], ["Si", 0.5029, 0.507, 0.6095], ["Si", 0.6697, 0.8383, 0.6106], ["Si", 0.495, 0.9995, 0.6088], ["Si", 0.6651, 0.3343, 0.6087], ["Si", 0.834, 0.6709, 0.6084], ["Si", 0.8358, 0.1694, 0.6089], ["C", 0.1668, 0.6705, 0.5952], ["C", 0.3318, 0.0007, 0.5939], ["C", 0.1699, 0.1711, 0.5942], ["C", 0.3357, 0.506, 0.5954], ["C", 0.501, 0.8357, 0.5957], ["C", 0.5003, 0.3367, 0.595], ["C", 0.6686, 0.6717, 0.595], ["C", 0.8332, 0.0033, 0.5946], ["C", 0.6658, 0.1671, 0.5954], ["C", 0.8342, 0.5017, 0.5954], ["C", 0.0004, 0.8375, 0.5946], ["C", 0.0048, 0.3373, 0.5961], ["Si", 0.1667, 0.6671, 0.553], ["Si", 0.3329, 0.9999, 0.5524], ["Si", 0.1672, 0.1677, 0.5526], ["Si", 0.3336, 0.5012, 0.5533], ["Si", 0.5003, 0.8335, 0.5534], ["Si", 0.5, 0.3341, 0.553], ["Si", 0.6669, 0.6678, 0.5531], ["Si", 0.8328, 0.0002, 0.5529], ["Si", 0.6664, 0.1664, 0.5531], ["Si", 0.8334, 0.5001, 0.5531], ["Si", 1.0, 0.834, 0.5528], ["Si", 0.0011, 0.3341, 0.5534], ["C", 0.1667, 0.5, 0.5389], ["C", 0.3333, 0.8333, 0.5389], ["C", 0.1667, 1.0, 0.5389], ["C", 0.3333, 0.3333, 0.5389], ["C", 0.5, 0.6667, 0.5389], ["C", 0.5, 0.1667, 0.5389], ["C", 0.6667, 0.5, 0.5389], ["C", 0.8333, 0.8333, 0.5389], ["C", 0.6667, 1.0, 0.5389], ["C", 0.8333, 0.3333, 0.5389], ["C", 0.0, 0.6667, 0.5389], ["C", 0.0, 0.1667, 0.5389], ["Si", 0.1667, 0.5, 0.4968], ["Si", 0.3333, 0.8333, 0.4968], ["Si", 0.1667, 1.0, 0.4968], ["Si", 0.3333, 0.3333, 0.4968], ["Si", 0.5, 0.6667, 0.4968], ["Si", 0.5, 0.1667, 0.4968], ["Si", 0.6667, 0.5, 0.4968], ["Si", 0.8333, 0.8333, 0.4968], ["Si", 0.6667, 1.0, 0.4968], ["Si", 0.8333, 0.3333, 0.4968], ["Si", 0.0, 0.6667, 0.4968], ["Si", 0.0, 0.1667, 0.4968], ["C", 0.1667, 0.6667, 0.4828], ["C", 0.3333, 0.0, 0.4828], ["C", 0.1667, 0.1667, 0.4828], ["C", 0.3333, 0.5, 0.4828], ["C", 0.5, 0.8333, 0.4828], ["C", 0.5, 0.3333, 0.4828], ["C", 0.6667, 0.6667, 0.4828], ["C", 0.8333, 0.0, 0.4828], ["C", 0.6667, 0.1667, 0.4828], ["C", 0.8333, 0.5, 0.4828], ["C", 0.0, 0.8333, 0.4828], ["C", 0.0, 0.3333, 0.4828], ["Si", 0.1667, 0.6667, 0.4409], ["Si", 0.3333, 0.0, 0.4409], ["Si", 0.1667, 0.1667, 0.4409], ["Si", 0.3333, 0.5, 0.4409], ["Si", 0.5, 0.8333, 0.4409], ["Si", 0.5, 0.3333, 0.4409], ["Si", 0.6667, 0.6667, 0.4409], ["Si", 0.8333, 0.0, 0.4409], ["Si", 0.6667, 0.1667, 0.4409], ["Si", 0.8333, 0.5, 0.4409], ["Si", 0.0, 0.8333, 0.4409], ["Si", 0.0, 0.3333, 0.4409], ["C", 1.0, 0.5, 0.4271], ["C", 0.1667, 0.8333, 0.4271], ["C", 0.0, 0.0, 0.4271], ["C", 0.1667, 0.3333, 0.4271], ["C", 0.3333, 0.6667, 0.4271], ["C", 0.3333, 0.1667, 0.4271], ["C", 0.5, 0.5, 0.4271], ["C", 0.6667, 0.8333, 0.4271], ["C", 0.5, 1.0, 0.4271], ["C", 0.6667, 0.3333, 0.4271], ["C", 0.8333, 0.6667, 0.4271], ["C", 0.8333, 0.1667, 0.4271], ["Si", 1.0, 0.5, 0.385], ["Si", 0.1667, 0.8333, 0.385], ["Si", 0.0, 0.0, 0.385], ["Si", 0.1667, 0.3333, 0.385], ["Si", 0.3333, 0.6667, 0.385], ["Si", 0.3333, 0.1667, 0.385], ["Si", 0.5, 0.5, 0.385], ["Si", 0.6667, 0.8333, 0.385], ["Si", 0.5, 1.0, 0.385], ["Si", 0.6667, 0.3333, 0.385], ["Si", 0.8333, 0.6667, 0.385], ["Si", 0.8333, 0.1667, 0.385], ["C", 0.1667, 0.6667, 0.371], ["C", 0.3333, 0.0, 0.371], ["C", 0.1667, 0.1667, 0.371], ["C", 0.3333, 0.5, 0.371], ["C", 0.5, 0.8333, 0.371], ["C", 0.5, 0.3333, 0.371], ["C", 0.6667, 0.6667, 0.371], ["C", 0.8333, 0.0, 0.371], ["C", 0.6667, 0.1667, 0.371], ["C", 0.8333, 0.5, 0.371], ["C", 0.0, 0.8333, 0.371], ["C", 0.0, 0.3333, 0.371], ["H", 0.1667, 0.6667, 0.3472], ["H", 0.3333, 0.0, 0.3472], ["H", 0.1667, 0.1667, 0.3472], ["H", 0.3333, 0.5, 0.3472], ["H", 0.5, 0.8333, 0.3472], ["H", 0.5, 0.3333, 0.3472], ["H", 0.6667, 0.6667, 0.3472], ["H", 0.8333, 0.0, 0.3472], ["H", 0.6667, 0.1667, 0.3472], ["H", 0.8333, 0.5, 0.3472], ["H", 0.0, 0.8333, 0.3472], ["H", 0.0, 0.3333, 0.3472], ["Si", 0.0023, 0.5016, 0.9994], ["Si", 0.1675, 0.833, 0.999], ["Si", 0.9994, 0.9951, 0.9992], ["Si", 0.1646, 0.3302, 0.9979], ["Si", 0.3336, 0.6648, 0.9994], ["Si", 0.3282, 0.1639, 0.0001], ["Si", 0.4992, 0.4958, 0.9979], ["Si", 0.6663, 0.8332, 0.0078], ["Si", 0.4996, 0.0055, 0.998], ["Si", 0.665, 0.3319, 0.0001], ["Si", 0.838, 0.6676, 0.9994], ["Si", 0.8347, 0.1677, 0.9988], ["C", 0.169, 0.6668, 0.0138], ["C", 0.3336, 0.9998, 0.0139], ["C", 0.1625, 0.1648, 0.0138], ["C", 0.3337, 0.4976, 0.0124], ["C", 0.4994, 0.8356, 0.0131], ["C", 0.4986, 0.3327, 0.0137], ["C", 0.6658, 0.6644, 0.013], ["C", 0.8337, 0.0004, 0.0138], ["C", 0.6677, 0.1659, 0.0133], ["C", 0.8332, 0.4994, 0.0137], ["C", 0.0012, 0.8322, 0.014], ["C", 0.0004, 0.3326, 0.0133], ["Si", 0.1667, 0.6664, 0.0555], ["Si", 0.3334, 0.0002, 0.0555], ["Si", 0.166, 0.1665, 0.0555], ["Si", 0.3326, 0.4986, 0.0551], ["Si", 0.499, 0.8341, 0.0563], ["Si", 0.4994, 0.3332, 0.0556], ["Si", 0.6663, 0.6652, 0.0563], ["Si", 0.8343, 0.0011, 0.0565], ["Si", 0.6668, 0.1669, 0.0555], ["Si", 0.8338, 0.5, 0.0556], ["Si", 0.0011, 0.8333, 0.0557], ["Si", 0.0003, 0.3334, 0.0553], ["C", 0.1667, 0.5, 0.0698], ["C", 0.3333, 0.8333, 0.0698], ["C", 0.1667, 1.0, 0.0698], ["C", 0.3333, 0.3333, 0.0698], ["C", 0.5, 0.6667, 0.0698], ["C", 0.5, 0.1667, 0.0698], ["C", 0.6667, 0.5, 0.0698], ["C", 0.8333, 0.8333, 0.0698], ["C", 0.6667, 1.0, 0.0698], ["C", 0.8333, 0.3333, 0.0698], ["C", 0.0, 0.6667, 0.0698], ["C", 0.0, 0.1667, 0.0698], ["Si", 0.1667, 0.5, 0.1119], ["Si", 0.3333, 0.8333, 0.1119], ["Si", 0.1667, 1.0, 0.1119], ["Si", 0.3333, 0.3333, 0.1119], ["Si", 0.5, 0.6667, 0.1119], ["Si", 0.5, 0.1667, 0.1119], ["Si", 0.6667, 0.5, 0.1119], ["Si", 0.8333, 0.8333, 0.1119], ["Si", 0.6667, 1.0, 0.1119], ["Si", 0.8333, 0.3333, 0.1119], ["Si", 0.0, 0.6667, 0.1119], ["Si", 0.0, 0.1667, 0.1119], ["C", 0.1667, 0.6667, 0.1259], ["C", 0.3333, 0.0, 0.1259], ["C", 0.1667, 0.1667, 0.1259], ["C", 0.3333, 0.5, 0.1259], ["C", 0.5, 0.8333, 0.1259], ["C", 0.5, 0.3333, 0.1259], ["C", 0.6667, 0.6667, 0.1259], ["C", 0.8333, 0.0, 0.1259], ["C", 0.6667, 0.1667, 0.1259], ["C", 0.8333, 0.5, 0.1259], ["C", 0.0, 0.8333, 0.1259], ["C", 0.0, 0.3333, 0.1259], ["Si", 0.1667, 0.6667, 0.1678], ["Si", 0.3333, 0.0, 0.1678], ["Si", 0.1667, 0.1667, 0.1678], ["Si", 0.3333, 0.5, 0.1678], ["Si", 0.5, 0.8333, 0.1678], ["Si", 0.5, 0.3333, 0.1678], ["Si", 0.6667, 0.6667, 0.1678], ["Si", 0.8333, 0.0, 0.1678], ["Si", 0.6667, 0.1667, 0.1678], ["Si", 0.8333, 0.5, 0.1678], ["Si", 0.0, 0.8333, 0.1678], ["Si", 0.0, 0.3333, 0.1678], ["C", 1.0, 0.5, 0.1816], ["C", 0.1667, 0.8333, 0.1816], ["C", 0.0, 0.0, 0.1816], ["C", 0.1667, 0.3333, 0.1816], ["C", 0.3333, 0.6667, 0.1816], ["C", 0.3333, 0.1667, 0.1816], ["C", 0.5, 0.5, 0.1816], ["C", 0.6667, 0.8333, 0.1816], ["C", 0.5, 1.0, 0.1816], ["C", 0.6667, 0.3333, 0.1816], ["C", 0.8333, 0.6667, 0.1816], ["C", 0.8333, 0.1667, 0.1816], ["Si", 1.0, 0.5, 0.2237], ["Si", 0.1667, 0.8333, 0.2237], ["Si", 0.0, 0.0, 0.2237], ["Si", 0.1667, 0.3333, 0.2237], ["Si", 0.3333, 0.6667, 0.2237], ["Si", 0.3333, 0.1667, 0.2237], ["Si", 0.5, 0.5, 0.2237], ["Si", 0.6667, 0.8333, 0.2237], ["Si", 0.5, 1.0, 0.2237], ["Si", 0.6667, 0.3333, 0.2237], ["Si", 0.8333, 0.6667, 0.2237], ["Si", 0.8333, 0.1667, 0.2237], ["C", 0.1667, 0.6667, 0.2377], ["C", 0.3333, 0.0, 0.2377], ["C", 0.1667, 0.1667, 0.2377], ["C", 0.3333, 0.5, 0.2377], ["C", 0.5, 0.8333, 0.2377], ["C", 0.5, 0.3333, 0.2377], ["C", 0.6667, 0.6667, 0.2377], ["C", 0.8333, 0.0, 0.2377], ["C", 0.6667, 0.1667, 0.2377], ["C", 0.8333, 0.5, 0.2377], ["C", 0.0, 0.8333, 0.2377], ["C", 0.0, 0.3333, 0.2377], ["H", 0.1667, 0.6667, 0.2615], ["H", 0.3333, 0.0, 0.2615], ["H", 0.1667, 0.1667, 0.2615], ["H", 0.3333, 0.5, 0.2615], ["H", 0.5, 0.8333, 0.2615], ["H", 0.5, 0.3333, 0.2615], ["H", 0.6667, 0.6667, 0.2615], ["H", 0.8333, 0.0, 0.2615], ["H", 0.6667, 0.1667, 0.2615], ["H", 0.8333, 0.5, 0.2615], ["H", 0.0, 0.8333, 0.2615], ["H", 0.0, 0.3333, 0.2615], ["O", 0.3063, 0.2814, 0.903], ["Y", 0.1643, 0.1423, 0.7376], ["O", 0.3429, 0.3582, 0.7245], ["O", 0.9434, 0.4103, 0.8522], ["O", 0.0568, 0.2708, 0.7211], ["O", 0.5466, 0.6556, 0.9081], ["Y", 0.2337, 0.4925, 0.7374], ["Y", 0.5327, 0.2523, 0.7968], ["O", 0.6224, 0.4757, 0.699], ["O", 0.7256, 0.6563, 0.8569], ["O", 0.5032, 0.5108, 0.6452], ["O", 0.4034, 0.0217, 0.8207], ["O", 0.0121, 0.5148, 0.6467], ["O", 0.6662, 0.173, 0.8635], ["O", 0.0061, 0.4796, 0.7558], ["O", 0.857, 0.2132, 0.7984], ["O", 0.1725, 0.0323, 0.6953], ["Y", 0.3237, 0.8331, 0.9344], ["O", 0.4589, 0.867, 0.8583], ["Ti", 0.8471, 0.853, 0.7495], ["O", 0.1644, 0.3295, 0.961], ["Ti", 0.7561, 0.005, 0.7932], ["O", 0.2591, 0.6384, 0.9058], ["O", 0.8403, 0.6756, 0.6447], ["O", 0.3105, 0.1421, 0.7737], ["O", 0.76, 0.4511, 0.8122], ["O", 0.8433, 0.1689, 0.9622], ["Y", 0.8446, 0.2422, 0.7432], ["O", 0.4863, 0.2771, 0.8508], ["O", 0.8329, 0.6688, 0.9639], ["O", 0.1667, 0.8431, 0.6457], ["Y", 0.5712, 0.5329, 0.7397], ["Ti", 0.4736, 0.0436, 0.861], ["O", 0.3199, 0.163, 0.9645], ["O", 0.6793, 0.4, 0.9092], ["Y", 0.6144, 0.7833, 0.8683], ["O", 0.4587, 0.1429, 0.6961], ["Ti", 0.1843, 0.6902, 0.6722], ["O", 0.1933, 0.3365, 0.6463], ["O", 0.2625, 0.5221, 0.7876], ["O", 0.5076, 0.4555, 0.7894], ["Y", 0.0435, 0.6983, 0.7423], ["Y", 0.0005, 0.136, 0.9315], ["O", 0.1659, 0.5501, 0.6969], ["Y", 0.3825, 0.7928, 0.8079], ["Y", 0.5677, 0.797, 0.6897], ["O", 0.8686, 0.9749, 0.8886], ["Y", 0.9727, 0.4585, 0.8046], ["O", 0.0105, 0.6944, 0.6948], ["O", 0.0034, 0.0187, 0.6435], ["O", 0.5764, 0.9605, 0.7812], ["O", 0.783, 0.8242, 0.7105], ["Y", 0.4667, 0.2152, 0.9309], ["O", 0.3497, 0.6738, 0.9633], ["O", 0.6575, 0.3216, 0.9639], ["Ti", 0.3102, 0.0112, 0.6736], ["O", 0.8145, 0.6516, 0.7556], ["Y", 0.9513, 0.8616, 0.6752], ["O", 0.7071, 0.8013, 0.7783], ["O", 0.9824, 0.9879, 0.9638], ["Y", 0.333, 0.5089, 0.9302], ["Y", 0.1168, 0.6114, 0.8705], ["O", 0.3336, 0.1552, 0.6442], ["O", 0.6724, 0.8442, 0.6468], ["O", 0.9487, 0.2745, 0.9039], ["O", 0.177, 0.0504, 0.8518], ["O", 0.3106, 0.8502, 0.6953], ["O", 0.2602, 0.3509, 0.84], ["Y", 0.4147, 0.3427, 0.6769], ["O", 0.0024, 0.5018, 0.9635], ["O", 0.4944, 0.0079, 0.9616], ["O", 0.6286, 0.0042, 0.7112], ["O", 0.1719, 0.8305, 0.9633], ["O", 0.8927, 0.048, 0.7589], ["Y", 0.7407, 0.6519, 0.8073], ["O", 0.6249, 0.2206, 0.7568], ["Y", 0.027, 0.3289, 0.6749], ["Y", 0.845, 0.3501, 0.9359], ["O", 0.9602, 0.8182, 0.8166], ["O", 0.262, 0.8303, 0.767], ["O", 0.3221, 0.6832, 0.6466], ["O", 0.4748, 0.9973, 0.6451], ["O", 0.3933, 0.0285, 0.8988], ["Y", 0.1806, 0.9462, 0.8006], ["O", 0.84, 0.1779, 0.6454], ["O", 0.6622, 0.3311, 0.6453], ["O", 0.834, 0.3252, 0.6982], ["O", 0.4853, 0.6584, 0.827], ["Y", 0.8697, 0.1731, 0.8605], ["O", 0.9573, 0.6628, 0.8844], ["O", 0.5066, 0.4972, 0.9609], ["O", 0.0449, 0.9079, 0.7528], ["Ti", 0.3729, 0.4819, 0.8113], ["Y", 0.8101, 0.5023, 0.6767], ["Y", 0.9586, 0.8525, 0.8642], ["O", 0.4622, 0.6509, 0.7264], ["Y", 0.696, 0.5983, 0.928], ["O", 0.1559, 0.6804, 0.8239], ["Y", 0.655, 0.1469, 0.6733], ["Y", 0.4623, 0.0069, 0.7405], ["O", 0.761, 0.9614, 0.8321], ["Y", 0.7422, 0.4365, 0.8625], ["Ti", 0.3053, 0.2352, 0.8636]]}, "structure_after_r2scan": {"lattice_angstrom": [[9.228, 5.328, 0.0], [-9.228, 5.328, 0.0], [0.0, 0.0, 45.021]], "sites_fractional": [["Si", 0.0017, 0.5011, 0.6094], ["Si", 0.1656, 0.8345, 0.6082], ["Si", 0.9994, 0.0043, 0.6083], ["Si", 0.1753, 0.3343, 0.6096], ["Si", 0.3314, 0.6676, 0.6089], ["Si", 0.3316, 0.1638, 0.6075], ["Si", 0.5012, 0.5065, 0.61], ["Si", 0.6672, 0.8392, 0.6094], ["Si", 0.4935, 0.997, 0.6077], ["Si", 0.6643, 0.3311, 0.6093], ["Si", 0.8317, 0.6678, 0.6094], ["Si", 0.8372, 0.1686, 0.6078], ["C", 0.1654, 0.6678, 0.595], ["C", 0.3306, 0.9987, 0.5936], ["C", 0.1681, 0.1676, 0.5942], ["C", 0.335, 0.5032, 0.5951], ["C", 0.4979, 0.8331, 0.5949], ["C", 0.4993, 0.3357, 0.5959], ["C", 0.6674, 0.6704, 0.5955], ["C", 0.8331, 0.002, 0.5941], ["C", 0.6655, 0.1652, 0.5953], ["C", 0.833, 0.4996, 0.596], ["C", 0.999, 0.8343, 0.5953], ["C", 0.0054, 0.3363, 0.5956], ["Si", 0.1662, 0.6667, 0.5529], ["Si", 0.3324, 0.9994, 0.5522], ["Si", 0.1668, 0.167, 0.5527], ["Si", 0.3337, 0.5006, 0.5531], ["Si", 0.4996, 0.8329, 0.5529], ["Si", 0.4999, 0.3342, 0.5533], ["Si", 0.6667, 0.6674, 0.5533], ["Si", 0.833, 0.0, 0.5527], ["Si", 0.6663, 0.1661, 0.553], ["Si", 0.8333, 0.4998, 0.5533], ["Si", 0.9997, 0.8334, 0.5531], ["Si", 0.0015, 0.3341, 0.5532], ["C", 0.1667, 0.5, 0.5389], ["C", 0.3333, 0.8333, 0.5389], ["C", 0.1667, 1.0, 0.5389], ["C", 0.3333, 0.3333, 0.5389], ["C", 0.5, 0.6667, 0.5389], ["C", 0.5, 0.1667, 0.5389], ["C", 0.6667, 0.5, 0.5389], ["C", 0.8333, 0.8333, 0.5389], ["C", 0.6667, 1.0, 0.5389], ["C", 0.8333, 0.3333, 0.5389], ["C", 0.0, 0.6667, 0.5389], ["C", 0.0, 0.1667, 0.5389], ["Si", 0.1667, 0.5, 0.4968], ["Si", 0.3333, 0.8333, 0.4968], ["Si", 0.1667, 1.0, 0.4968], ["Si", 0.3333, 0.3333, 0.4968], ["Si", 0.5, 0.6667, 0.4968], ["Si", 0.5, 0.1667, 0.4968], ["Si", 0.6667, 0.5, 0.4968], ["Si", 0.8333, 0.8333, 0.4968], ["Si", 0.6667, 1.0, 0.4968], ["Si", 0.8333, 0.3333, 0.4968], ["Si", 0.0, 0.6667, 0.4968], ["Si", 0.0, 0.1667, 0.4968], ["C", 0.1667, 0.6667, 0.4828], ["C", 0.3333, 0.0, 0.4828], ["C", 0.1667, 0.1667, 0.4828], ["C", 0.3333, 0.5, 0.4828], ["C", 0.5, 0.8333, 0.4828], ["C", 0.5, 0.3333, 0.4828], ["C", 0.6667, 0.6667, 0.4828], ["C", 0.8333, 0.0, 0.4828], ["C", 0.6667, 0.1667, 0.4828], ["C", 0.8333, 0.5, 0.4828], ["C", 0.0, 0.8333, 0.4828], ["C", 0.0, 0.3333, 0.4828], ["Si", 0.1667, 0.6667, 0.4409], ["Si", 0.3333, 0.0, 0.4409], ["Si", 0.1667, 0.1667, 0.4409], ["Si", 0.3333, 0.5, 0.4409], ["Si", 0.5, 0.8333, 0.4409], ["Si", 0.5, 0.3333, 0.4409], ["Si", 0.6667, 0.6667, 0.4409], ["Si", 0.8333, 0.0, 0.4409], ["Si", 0.6667, 0.1667, 0.4409], ["Si", 0.8333, 0.5, 0.4409], ["Si", 0.0, 0.8333, 0.4409], ["Si", 0.0, 0.3333, 0.4409], ["C", 1.0, 0.5, 0.4271], ["C", 0.1667, 0.8333, 0.4271], ["C", 0.0, 0.0, 0.4271], ["C", 0.1667, 0.3333, 0.4271], ["C", 0.3333, 0.6667, 0.4271], ["C", 0.3333, 0.1667, 0.4271], ["C", 0.5, 0.5, 0.4271], ["C", 0.6667, 0.8333, 0.4271], ["C", 0.5, 1.0, 0.4271], ["C", 0.6667, 0.3333, 0.4271], ["C", 0.8333, 0.6667, 0.4271], ["C", 0.8333, 0.1667, 0.4271], ["Si", 1.0, 0.5, 0.385], ["Si", 0.1667, 0.8333, 0.385], ["Si", 0.0, 0.0, 0.385], ["Si", 0.1667, 0.3333, 0.385], ["Si", 0.3333, 0.6667, 0.385], ["Si", 0.3333, 0.1667, 0.385], ["Si", 0.5, 0.5, 0.385], ["Si", 0.6667, 0.8333, 0.385], ["Si", 0.5, 1.0, 0.385], ["Si", 0.6667, 0.3333, 0.385], ["Si", 0.8333, 0.6667, 0.385], ["Si", 0.8333, 0.1667, 0.385], ["C", 0.1667, 0.6667, 0.371], ["C", 0.3333, 0.0, 0.371], ["C", 0.1667, 0.1667, 0.371], ["C", 0.3333, 0.5, 0.371], ["C", 0.5, 0.8333, 0.371], ["C", 0.5, 0.3333, 0.371], ["C", 0.6667, 0.6667, 0.371], ["C", 0.8333, 0.0, 0.371], ["C", 0.6667, 0.1667, 0.371], ["C", 0.8333, 0.5, 0.371], ["C", 0.0, 0.8333, 0.371], ["C", 0.0, 0.3333, 0.371], ["H", 0.1667, 0.6667, 0.3472], ["H", 0.3333, 0.0, 0.3472], ["H", 0.1667, 0.1667, 0.3472], ["H", 0.3333, 0.5, 0.3472], ["H", 0.5, 0.8333, 0.3472], ["H", 0.5, 0.3333, 0.3472], ["H", 0.6667, 0.6667, 0.3472], ["H", 0.8333, 0.0, 0.3472], ["H", 0.6667, 0.1667, 0.3472], ["H", 0.8333, 0.5, 0.3472], ["H", 0.0, 0.8333, 0.3472], ["H", 0.0, 0.3333, 0.3472], ["Si", 0.0002, 0.4988, 0.9986], ["Si", 0.1656, 0.8321, 0.9986], ["Si", 0.9986, 0.9952, 0.9997], ["Si", 0.1661, 0.3308, 0.9992], ["Si", 0.335, 0.6642, 0.0005], ["Si", 0.3297, 0.1647, 0.9989], ["Si", 0.5009, 0.4964, 0.0006], ["Si", 0.6671, 0.8327, 0.0078], ["Si", 0.4973, 0.0011, 0.998], ["Si", 0.666, 0.3322, 0.9998], ["Si", 0.8377, 0.6681, 0.9994], ["Si", 0.8315, 0.1648, 0.9993], ["C", 0.1679, 0.6655, 0.0131], ["C", 0.3324, 0.9993, 0.0132], ["C", 0.1646, 0.1648, 0.0136], ["C", 0.3338, 0.4976, 0.0137], ["C", 0.4999, 0.8349, 0.0135], ["C", 0.4987, 0.3304, 0.0139], ["C", 0.6674, 0.6654, 0.0141], ["C", 0.8336, 0.9996, 0.0142], ["C", 0.6648, 0.1644, 0.0131], ["C", 0.8336, 0.4993, 0.0135], ["C", 0.001, 0.8321, 0.0141], ["C", 0.9999, 0.3315, 0.0132], ["Si", 0.1662, 0.666, 0.0553], ["Si", 0.3332, 0.0004, 0.0552], ["Si", 0.1666, 0.1662, 0.0555], ["Si", 0.3325, 0.4986, 0.0558], ["Si", 0.4995, 0.8343, 0.0565], ["Si", 0.4992, 0.3321, 0.0557], ["Si", 0.667, 0.6659, 0.0567], ["Si", 0.834, 0.0006, 0.0567], ["Si", 0.6659, 0.1665, 0.0553], ["Si", 0.8339, 0.4999, 0.0554], ["Si", 0.001, 0.8331, 0.0556], ["Si", 1.0, 0.3333, 0.0553], ["C", 0.1667, 0.5, 0.0698], ["C", 0.3333, 0.8333, 0.0698], ["C", 0.1667, 1.0, 0.0698], ["C", 0.3333, 0.3333, 0.0698], ["C", 0.5, 0.6667, 0.0698], ["C", 0.5, 0.1667, 0.0698], ["C", 0.6667, 0.5, 0.0698], ["C", 0.8333, 0.8333, 0.0698], ["C", 0.6667, 1.0, 0.0698], ["C", 0.8333, 0.3333, 0.0698], ["C", 0.0, 0.6667, 0.0698], ["C", 0.0, 0.1667, 0.0698], ["Si", 0.1667, 0.5, 0.1119], ["Si", 0.3333, 0.8333, 0.1119], ["Si", 0.1667, 1.0, 0.1119], ["Si", 0.3333, 0.3333, 0.1119], ["Si", 0.5, 0.6667, 0.1119], ["Si", 0.5, 0.1667, 0.1119], ["Si", 0.6667, 0.5, 0.1119], ["Si", 0.8333, 0.8333, 0.1119], ["Si", 0.6667, 1.0, 0.1119], ["Si", 0.8333, 0.3333, 0.1119], ["Si", 0.0, 0.6667, 0.1119], ["Si", 0.0, 0.1667, 0.1119], ["C", 0.1667, 0.6667, 0.1259], ["C", 0.3333, 0.0, 0.1259], ["C", 0.1667, 0.1667, 0.1259], ["C", 0.3333, 0.5, 0.1259], ["C", 0.5, 0.8333, 0.1259], ["C", 0.5, 0.3333, 0.1259], ["C", 0.6667, 0.6667, 0.1259], ["C", 0.8333, 0.0, 0.1259], ["C", 0.6667, 0.1667, 0.1259], ["C", 0.8333, 0.5, 0.1259], ["C", 0.0, 0.8333, 0.1259], ["C", 0.0, 0.3333, 0.1259], ["Si", 0.1667, 0.6667, 0.1678], ["Si", 0.3333, 0.0, 0.1678], ["Si", 0.1667, 0.1667, 0.1678], ["Si", 0.3333, 0.5, 0.1678], ["Si", 0.5, 0.8333, 0.1678], ["Si", 0.5, 0.3333, 0.1678], ["Si", 0.6667, 0.6667, 0.1678], ["Si", 0.8333, 0.0, 0.1678], ["Si", 0.6667, 0.1667, 0.1678], ["Si", 0.8333, 0.5, 0.1678], ["Si", 0.0, 0.8333, 0.1678], ["Si", 0.0, 0.3333, 0.1678], ["C", 1.0, 0.5, 0.1816], ["C", 0.1667, 0.8333, 0.1816], ["C", 0.0, 0.0, 0.1816], ["C", 0.1667, 0.3333, 0.1816], ["C", 0.3333, 0.6667, 0.1816], ["C", 0.3333, 0.1667, 0.1816], ["C", 0.5, 0.5, 0.1816], ["C", 0.6667, 0.8333, 0.1816], ["C", 0.5, 1.0, 0.1816], ["C", 0.6667, 0.3333, 0.1816], ["C", 0.8333, 0.6667, 0.1816], ["C", 0.8333, 0.1667, 0.1816], ["Si", 1.0, 0.5, 0.2237], ["Si", 0.1667, 0.8333, 0.2237], ["Si", 0.0, 0.0, 0.2237], ["Si", 0.1667, 0.3333, 0.2237], ["Si", 0.3333, 0.6667, 0.2237], ["Si", 0.3333, 0.1667, 0.2237], ["Si", 0.5, 0.5, 0.2237], ["Si", 0.6667, 0.8333, 0.2237], ["Si", 0.5, 1.0, 0.2237], ["Si", 0.6667, 0.3333, 0.2237], ["Si", 0.8333, 0.6667, 0.2237], ["Si", 0.8333, 0.1667, 0.2237], ["C", 0.1667, 0.6667, 0.2377], ["C", 0.3333, 0.0, 0.2377], ["C", 0.1667, 0.1667, 0.2377], ["C", 0.3333, 0.5, 0.2377], ["C", 0.5, 0.8333, 0.2377], ["C", 0.5, 0.3333, 0.2377], ["C", 0.6667, 0.6667, 0.2377], ["C", 0.8333, 0.0, 0.2377], ["C", 0.6667, 0.1667, 0.2377], ["C", 0.8333, 0.5, 0.2377], ["C", 0.0, 0.8333, 0.2377], ["C", 0.0, 0.3333, 0.2377], ["H", 0.1667, 0.6667, 0.2615], ["H", 0.3333, 0.0, 0.2615], ["H", 0.1667, 0.1667, 0.2615], ["H", 0.3333, 0.5, 0.2615], ["H", 0.5, 0.8333, 0.2615], ["H", 0.5, 0.3333, 0.2615], ["H", 0.6667, 0.6667, 0.2615], ["H", 0.8333, 0.0, 0.2615], ["H", 0.6667, 0.1667, 0.2615], ["H", 0.8333, 0.5, 0.2615], ["H", 0.0, 0.8333, 0.2615], ["H", 0.0, 0.3333, 0.2615], ["O", 0.2988, 0.1894, 0.9014], ["Y", 0.1701, 0.1096, 0.7395], ["O", 0.3483, 0.3358, 0.7259], ["O", 0.9254, 0.3065, 0.8498], ["O", 0.0592, 0.238, 0.7185], ["O", 0.5504, 0.5803, 0.9062], ["Y", 0.2304, 0.4577, 0.7366], ["Y", 0.5331, 0.1823, 0.7935], ["O", 0.6146, 0.4959, 0.6972], ["O", 0.7404, 0.5839, 0.8533], ["O", 0.5018, 0.518, 0.6466], ["O", 0.4078, 0.949, 0.82], ["O", 0.0113, 0.5067, 0.6469], ["O", 0.6702, 0.0941, 0.8688], ["O", 0.0104, 0.426, 0.756], ["O", 0.8408, 0.147, 0.79], ["O", 0.1936, 0.0307, 0.6958], ["Y", 0.2985, 0.7946, 0.9336], ["O", 0.4758, 0.8017, 0.858], ["Ti", 0.8704, 0.802, 0.7468], ["O", 0.1774, 0.3331, 0.9622], ["Ti", 0.763, 0.9432, 0.7901], ["O", 0.2614, 0.6066, 0.9072], ["O", 0.8316, 0.6677, 0.6461], ["O", 0.3008, 0.1085, 0.7793], ["O", 0.7594, 0.3759, 0.8104], ["O", 0.8289, 0.1581, 0.9634], ["Y", 0.8351, 0.1816, 0.7391], ["O", 0.4904, 0.1997, 0.8495], ["O", 0.8316, 0.6702, 0.9638], ["O", 0.1679, 0.8352, 0.6459], ["Y", 0.5645, 0.516, 0.7421], ["Ti", 0.4803, 0.9725, 0.861], ["O", 0.3232, 0.1667, 0.9624], ["O", 0.6821, 0.3311, 0.9085], ["Y", 0.6318, 0.7116, 0.8667], ["O", 0.4842, 0.1515, 0.6919], ["Ti", 0.1866, 0.6786, 0.6721], ["O", 0.1957, 0.3336, 0.6459], ["O", 0.2911, 0.4608, 0.7841], ["O", 0.5284, 0.4006, 0.7877], ["Y", 0.0516, 0.6417, 0.7396], ["Y", 0.1094, 0.1427, 0.933], ["O", 0.1615, 0.5392, 0.6993], ["Y", 0.3824, 0.7175, 0.8099], ["Y", 0.6002, 0.7118, 0.6823], ["O", 0.8599, 0.8764, 0.8825], ["Y", 0.9683, 0.3818, 0.8037], ["O", 0.0132, 0.6725, 0.6934], ["O", 0.9975, 0.0105, 0.6439], ["O", 0.5736, 0.8686, 0.7807], ["O", 0.8118, 0.7912, 0.7082], ["Y", 0.475, 0.1583, 0.9308], ["O", 0.3573, 0.6719, 0.9643], ["O", 0.6609, 0.3289, 0.9632], ["Ti", 0.3346, 0.009, 0.6734], ["O", 0.8262, 0.5962, 0.7516], ["Y", 0.9888, 0.8588, 0.6737], ["O", 0.722, 0.7378, 0.775], ["O", 0.9875, 0.9915, 0.9643], ["Y", 0.3573, 0.5117, 0.9339], ["Y", 0.1121, 0.4881, 0.8721], ["O", 0.3298, 0.1473, 0.6439], ["O", 0.6641, 0.8533, 0.6453], ["O", 0.0049, 0.2442, 0.9041], ["O", 0.1773, 0.976, 0.8496], ["O", 0.3168, 0.8402, 0.6956], ["O", 0.2715, 0.2843, 0.8396], ["Y", 0.4077, 0.3253, 0.6764], ["O", 0.9978, 0.493, 0.9625], ["O", 0.4831, 0.9933, 0.9612], ["O", 0.6672, 0.9772, 0.7092], ["O", 0.1666, 0.8291, 0.9627], ["O", 0.9152, 0.9936, 0.7578], ["Y", 0.7581, 0.5841, 0.804], ["O", 0.5975, 0.1182, 0.7544], ["Y", 0.0269, 0.3196, 0.6741], ["Y", 0.8738, 0.3223, 0.9333], ["O", 0.9811, 0.7317, 0.8155], ["O", 0.2622, 0.755, 0.768], ["O", 0.3168, 0.6699, 0.6457], ["O", 0.4714, 0.9911, 0.6441], ["O", 0.3914, 0.9674, 0.8975], ["Y", 0.1917, 0.8927, 0.7982], ["O", 0.8474, 0.1773, 0.6441], ["O", 0.6618, 0.3225, 0.6458], ["O", 0.8281, 0.3025, 0.6981], ["O", 0.4951, 0.5882, 0.8261], ["Y", 0.8695, 0.0869, 0.865], ["O", 0.9605, 0.5587, 0.8825], ["O", 0.5131, 0.4995, 0.9644], ["O", 0.0666, 0.8597, 0.7514], ["Ti", 0.3865, 0.4128, 0.8099], ["Y", 0.8007, 0.4842, 0.6777], ["Y", 0.9697, 0.7606, 0.8633], ["O", 0.4642, 0.6465, 0.7248], ["Y", 0.6884, 0.5259, 0.9335], ["O", 0.1651, 0.5673, 0.8275], ["Y", 0.6606, 0.1078, 0.6725], ["Y", 0.476, 0.8901, 0.7383], ["O", 0.7769, 0.9118, 0.8288], ["Y", 0.7426, 0.36, 0.8614], ["Ti", 0.3085, 0.158, 0.8613]]}, "definitions": "The barrier for holes is the channel's valence edge less the insulator's, and that for electrons is the insulator's conduction edge less the channel's. By our own rule, the glass's valence edge passes over one filled level for every 20 anions, which in oxides usually puts it 0.2 to 0.7 eV under the highest, and with nitrogen can put it further. Its conduction edge passes over up to as many empty levels that are spread over fewer than ten atoms.", "run_times": ["r²SCAN and HSE06 on the channel's crystal (8 atoms): 8 s on 16 vCPUs (Intel Xeon).", "melt, quench and vibrations of the glass with PET-MAD, 6 runs (104 atoms): 2,164 to 2,673 s each on 4 vCPUs (AMD EPYC).", "r²SCAN relaxation of the glass in the DFT code, 6 runs (104 atoms): 203 to 1,506 s each on 16 vCPUs (AMD EPYC, Intel Xeon).", "levels of the glass in the DFT code, once with HSE06 and twice with dielectric-dependent PBE0, 6 runs (104 atoms): 273 to 730 s each on 16 vCPUs (AMD EPYC, Intel Xeon).", "melt and quench of the insulator on the channel with PET-MAD, 10 runs (271 atoms): 1,185 to 1,852 s each on 16 vCPUs (AMD EPYC).", "r²SCAN relaxation of the stack in the DFT code, 10 runs (367 atoms): 269 to 738 s each on 16 vCPUs (Intel Xeon)."]}